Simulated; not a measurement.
{"film": "amorphous SnO₂", "defect": "one added H", "series": "Added H atoms in amorphous SnO₂, from site to site", "method": "Plane-wave PAW DFT in our DFT code, at the one k-point (¼, ¼, ¼) and at the film's own fixed lattice. r²SCAN found the structures, with the middle of a smooth cutoff at 330 eV in the searches and then at 540 eV. HSE06, DD-PBE0 and HISS are single points at those structures, at 510 eV. DD-PBE0 has 1/ε∞ = 0.259 of exact exchange, by the film's calculated ε∞, and HISS is a double range-separated hybrid. An even number of electrons was relaxed without spin, and then tested for a lower magnetic state in r²SCAN, but in the hybrids only at saddles with a narrow gap. \"HSE06, relaxed\" is no single point, but has each structure converged again in HSE06. At each charge DFT relaxed starting structures about the site, and for a full shell that stayed there a learned potential proposed more. The lowest form at the site was taken, which needn't be the lowest in the cell. Where hops were searched, it then settled, step by step, into any lower minimum that it reaches with its electrons kept, either over less than 0.2 eV or, if that minimum is no hop away, by a way no higher than its lowest hop. Values are for the settled form unless they say otherwise. H was searched throughout one sphere, of radius 3.5 Å about an O, so its forms lie at different places. At +1 it's a hydroxyl. At −1 it was searched as H⁻ on metal, and separately as a hydroxyl beside two electrons that metals trap within 4.2 Å of the H, and a level takes the lower of those in each method unless it says otherwise. That second search mostly began by drawing two metals together as the O between them made way, or by making room for a lone pair on any Sn, Sb or Ge. It had no learned potential, hops or settling, so how fast its form arises is unknown, and charge 0 wasn't started from it. A hop moves an O or H by over 1.5 Å to another site, or changes what an H is bonded to. It keeps any trapped electrons at every minimum and saddle on its way, and in r²SCAN has a barrier back of at least 0.15 eV. Its barrier is r²SCAN's highest saddle over the start, with no zero-point energy or correction for images. Where it has several, those within 0.1 eV of that one were tested too, and some lower ones, as where its prefactor is large. Its rate adds the waiting time over any of them that lengthens the wait by a quarter or more in some method. An untested one may still be the slowest. A rate is along that one way, and counts no time in any minimum but the start. A hop's end may fall further. A single hop may be undone, so these aren't the activation energies of diffusion. Climbing-image nudged elastic bands (NEBs) ran towards the likeliest neighbouring minima. A saddle was sought at each hump, and any that converged was relaxed down both sides, until saddles, or NEBs with no hump, joined the two ends, or a few rounds had run. The lowest hops found are given, with each sort of end in turn. Rates are from harmonic transition-state theory with quantum modes and no thermal expansion, times Skodje and Truhlar's tunnelling factor for a parabolic barrier. A prefactor is one saddle's rate divided by exp(−barrier/kT), so it includes the zero-point energy, which the barrier leaves out. Every method's rate has r²SCAN's prefactor, in which any other mode within 15 cm⁻¹ of zero counts as 15. The modes are the whole cell's, at the lower cutoff. Structures and charges are r²SCAN's. A metal counts as bonded to O and to H within 2.6 and 2.35 Å for Sn. A bond to O is broken or made if it passes that by 0.15 Å on both sides. Coordinates are in Å from the O, the vacant site, the H or the middle of two H.", "film's_making": "The film is modelled by 6 cubic and periodic cells of 156 atoms, with no surface and no hydrogen of their own. They're fully oxidised (Sn at +4), so no cation dopes them, and they have no carriers. A learned potential cooled each from a melt, at 30 K/ps from 1,900 to 700 K, at no pressure. r²SCAN relaxed the cells to zero pressure, though a cube keeps a shear stress, mostly of 1 to 2 GPa, and aged them: it put a vacancy (neutral, and +2) or a proton at each O, or a hydride beside each metal atom, relaxed, undid that and relaxed again, and kept forms that were over 0.04 eV lower with no O–O or metal–metal bond. A wider search can still find lower ones. A sputtered or ALD film isn't made so, and its structure may differ.", "known_errors": "A random sample of defects was repeated, across some tens of amorphous oxides of In or Sn with various other cations. At the same structures, 55 r²SCAN barriers differed in VASP by 0.04 eV (root mean square; 5% of their mean). Against the RPA at the same structures, 227 barriers differed by 14% of their mean in r²SCAN, 8% in HSE06, 7% in DD-PBE0 and 18% in HISS (root mean squares). On average r²SCAN's were 7% lower, and HISS's 7% higher. The following tests are of the same methods in amorphous In–Ga–Zn oxides, and not in this film. At 34 sites r²SCAN's search was repeated with twice the effort and another seed. Of their 50 lowest barriers, 37 stayed within 0.05 eV. The rest moved by a median of 24%, and three several-fold, mostly as the defect began in another form. At the full cutoff and with opposite finite differences, 12 hops' r²SCAN prefactors moved by 0.08 of a decade (root mean square; 20%), but the harmonic approximation itself wasn't tested. Converged again in cells eight times as large, in r²SCAN at the lower cutoff, 61 barriers moved by 0.10 eV (root mean square; 12% of their mean), and most where the defect rearranges the film widely. Nine more had saddles whose filled level lay over r²SCAN's conduction edge or within 0.3 eV of it, and at least four of those ionised. Even with their electrons kept at the defect, the nine fell by 25% on average (17% in HSE06 at those structures), and two by over 75%. ", "lab_check": "Nothing that this method gives for defects in this film has been checked against measurements. Against six measured amorphous oxides with Sn or Mg, HSE06's gaps were on average 31% too narrow, and HISS's and DD-PBE0's 12 and 15% off (root mean squares). What follows is of the same method in oxides of In, Ga and Zn alone. We found no measurement of single hops in a film, or of H⁻'s, so only H⁺'s long-range diffusion was tested. For H⁺ in crystalline In₂O₃, HSE06's diffusivity at 450 °C was 6 times the measured one, within our bar of 30 times, but its activation energy was 44% (0.21 eV) too high, which misses our bar of 25%. In amorphous InGaZnO₄, HSE06's diffusivity (a geometric mean of eight cells) was off from four measured ones by a factor of 12 (from the logarithms' root mean square), within the bar of 30, being about 12 times too low at 100 °C and 19 times too high at 400. Its activation energy was 54% (0.44 eV) over the slope through those four, which misses the bar of 25%, and the other methods' were 46 to 68% over. The search was widened after the first comparison, in which HSE06 had a factor of 14 and 61%. The four are from one study, by way of a later paper's figure, of films rich in H whose ratio we took to be 1:1:1, and don't lie on one line: deuterium's slope up to 200 °C is 0.89 eV, and H's from 300 °C is 1.29. In crystalline ZnO, where we set no bar as measured slopes disagree, HSE06's diffusivity at 300 °C was about 85 times two measured ones, which traps may lower. Models of films' anneals and transistors' drift that were built on like calculations have missed their tests against measurements.", "cell": {"atoms": "Sn52 O104", "side_Å": 12.63, "film's_density_g/cm³": 6.41}, "site": "cell 2, site 63, an O that was chosen at random, apart from its cell's others", "charges": [{"charge": "+1", "start": {"hydrogen_is": "a hydroxyl", "hydrogen": [{"nearest_O_Å": 0.998, "next_O_Å": 1.77, "between_those_O_Å": 2.73, "nearest_O's_metals": "Sn at 2.08 Å (6 O), Sn at 2.09 Å (6 O)", "Bader_charge_e": 0.64}]}, "search": "31 relaxations at neighbouring places, 41 NEBs and 43 saddles, after pooling with another search in this cell", "hops": [{"hop": "the proton moves to another O", "saddles_on_the_way": 4, "at_the_highest": "a rearrangement on the way", "H_moves_Å": [3.59], "film's_change": {"furthest_move": "Sn by 1.11 Å", "move_over_0.5_Å": "1 Sn and 1 O", "bonds_broken": "2 Sn–O", "bonds_made": "1 Sn–O"}, "saddle": {"its_unstable_mode_moves_most": "Sn", "hydrogen": [{"nearest_O_Å": 0.988, "next_O_Å": 1.87, "between_those_O_Å": 2.86, "nearest_O's_metals": "Sn at 2.03 Å (5 O), Sn at 2.11 Å (6 O)", "Bader_charge_e": 0.63}], "moving_O's_metals": "Sn at 1.99 Å (5 O), Sn at 2.18 Å (6 O), Sn at 2.37 Å (6 O)", "atoms_within_3.5_Å_of_the_moving_O_xyz": "O 0.00 0.00 0.00; Sn 1.24 0.94 1.24; Sn 0.04 -0.70 -2.06; Sn -1.17 2.01 -0.46; O -0.94 1.20 -2.28; O -0.08 2.44 1.26; O 2.00 -0.36 -1.90; O -2.72 0.69 0.13; O 0.30 -0.07 2.80; O -1.82 -1.59 -1.46; Sn -0.36 -1.95 2.04; O 0.52 -2.72 -1.80; O 2.55 2.10 0.28", "imaginary_wavenumber_cm⁻¹": 118}, "end": {"hydrogen_is": "a hydroxyl", "hydrogen": [{"nearest_O_Å": 0.988, "next_O_Å": 1.86, "between_those_O_Å": 2.85, "nearest_O's_metals": "Sn at 2.03 Å (5 O), Sn at 2.11 Å (6 O)", "Bader_charge_e": 0.63}]}, "end_over_the_start_eV": {"r²SCAN": 0.22, "HSE06": 0.26, "DD-PBE0": 0.26, "HISS": 0.3, "HSE06, relaxed": 0.25}, "barrier_eV": {"r²SCAN": 0.7, "HSE06": 0.78, "DD-PBE0": 0.78, "HISS": 0.88, "HSE06, relaxed": 0.77}, "barrier's_range_across_methods": {"eV": 0.18, "percent_of_their_mean": 23}, "zero-point_change_eV": -0.01, "rates": {"100 °C": {"prefactor_THz": 4.4, "log10_of_the_rate_per_second": {"r²SCAN": 3.2, "HSE06": 2.2, "DD-PBE0": 2.1, "HISS": 0.7, "HSE06, relaxed": 2.3}, "range_in_decades": 2.4, "H's_rate_over_D's": 0.9}, "250 °C": {"prefactor_THz": 4.7, "log10_of_the_rate_per_second": {"r²SCAN": 5.9, "HSE06": 5.2, "DD-PBE0": 5.2, "HISS": 4.2, "HSE06, relaxed": 5.3}, "range_in_decades": 1.7, "H's_rate_over_D's": 0.9}, "400 °C": {"prefactor_THz": 4.9, "log10_of_the_rate_per_second": {"r²SCAN": 7.4, "HSE06": 6.9, "DD-PBE0": 6.8, "HISS": 6.1, "HSE06, relaxed": 6.9}, "range_in_decades": 1.4, "H's_rate_over_D's": 1.0}}}, {"hop": "the proton moves to another O", "saddles_on_the_way": 3, "H_moves_Å": [6.43], "film's_change": {"furthest_move": "O by 0.47 Å"}, "saddle": {"its_unstable_mode_moves_most": "O", "hydrogen": [{"nearest_O_Å": 0.983, "next_O_Å": 2.04, "between_those_O_Å": 2.63, "nearest_O's_metals": "Sn at 2.08 Å (6 O), Sn at 2.10 Å (6 O)", "Bader_charge_e": 0.59}], "moving_O's_metals": "Sn at 1.92 Å (5 O), Sn at 1.96 Å (5 O)", "atoms_within_3.5_Å_of_the_moving_O_xyz": "O 0.00 0.00 0.00; Sn -1.05 0.87 1.35; Sn 1.50 0.17 -1.26; H 1.46 0.36 1.68; O -0.53 -0.82 2.43; O 0.92 -1.52 -2.01; O 1.69 2.11 -0.46; O -1.23 2.51 0.09; O 2.79 -0.23 0.25; O -2.98 0.70 0.87; O 1.84 0.61 2.56; O -0.93 -3.29 0.08", "imaginary_wavenumber_cm⁻¹": 54}, "end": {"hydrogen_is": "a hydroxyl", "hydrogen": [{"nearest_O_Å": 0.978, "next_O_Å": 2.14, "between_those_O_Å": 3.1, "nearest_O's_metals": "Sn at 2.02 Å (5 O), Sn at 2.14 Å (6 O)", "Bader_charge_e": 0.62}]}, "end_over_the_start_eV": {"r²SCAN": -0.15, "HSE06": -0.14, "DD-PBE0": -0.14, "HISS": -0.18, "HSE06, relaxed": -0.14}, "barrier_eV": {"r²SCAN": 1.04, "HSE06": 0.98, "DD-PBE0": 0.98, "HISS": 0.93, "HSE06, relaxed": 0.99}, "barrier's_range_across_methods": {"eV": 0.11, "percent_of_their_mean": 11}, "zero-point_change_eV": 0.03, "rates": {"100 °C": {"prefactor_THz": 0.73, "log10_of_the_rate_per_second": {"r²SCAN": -2.1, "HSE06": -1.4, "DD-PBE0": -1.3, "HISS": -0.6, "HSE06, relaxed": -1.5}, "range_in_decades": 1.5, "H's_rate_over_D's": 0.9}, "250 °C": {"prefactor_THz": 0.98, "log10_of_the_rate_per_second": {"r²SCAN": 2.0, "HSE06": 2.5, "DD-PBE0": 2.6, "HISS": 3.1, "HSE06, relaxed": 2.5}, "range_in_decades": 1.1, "H's_rate_over_D's": 0.9}, "400 °C": {"prefactor_THz": 1.1, "log10_of_the_rate_per_second": {"r²SCAN": 4.3, "HSE06": 4.7, "DD-PBE0": 4.7, "HISS": 5.1, "HSE06, relaxed": 4.7}, "range_in_decades": 0.8, "H's_rate_over_D's": 0.9}}}, {"hop": "the proton moves to another O", "saddles_on_the_way": 1, "H_moves_Å": [1.48], "film's_change": {"furthest_move": "O by 0.73 Å", "move_over_0.5_Å": "2 O", "bonds_broken": "1 Sn–O"}, "saddle": {"its_unstable_mode_moves_most": "H", "hydrogen": [{"nearest_O_Å": 1.189, "next_O_Å": 1.3, "between_those_O_Å": 2.49, "nearest_O's_metals": "Sn at 2.06 Å (6 O), Sn at 2.06 Å (6 O)", "Bader_charge_e": 0.63}], "atoms_within_3.5_Å_of_the_moving_H_xyz": "H 0.00 0.00 0.00; O 0.19 -0.07 1.17; O -0.18 0.06 -1.29; O 2.06 -1.00 -0.63; O -1.64 1.78 0.18; Sn -0.57 2.00 -1.53; Sn 0.47 -1.76 -1.84; Sn 2.00 -0.96 1.56; Sn -0.99 1.29 2.17; O -1.19 -2.31 -0.93; O 1.05 2.53 -0.49", "imaginary_wavenumber_cm⁻¹": 864}, "end": {"hydrogen_is": "a hydroxyl", "hydrogen": [{"nearest_O_Å": 1.001, "next_O_Å": 1.75, "between_those_O_Å": 2.75, "nearest_O's_metals": "Sn at 2.03 Å (6 O), Sn at 2.06 Å (6 O)", "Bader_charge_e": 0.63}]}, "end_over_the_start_eV": {"r²SCAN": 0.93, "HSE06": 0.88, "DD-PBE0": 0.88, "HISS": 0.81, "HSE06, relaxed": 0.88}, "barrier_eV": {"r²SCAN": 1.17, "HSE06": 1.18, "DD-PBE0": 1.18, "HISS": 1.2, "HSE06, relaxed": 1.17}, "barrier's_range_across_methods": {"eV": 0.04, "percent_of_their_mean": 3}, "zero-point_change_eV": -0.12, "rates": {"100 °C": {"prefactor_THz": 1900.0, "log10_of_the_rate_per_second": {"r²SCAN": -0.5, "HSE06": -0.6, "DD-PBE0": -0.6, "HISS": -1.0, "HSE06, relaxed": -0.5}, "range_in_decades": 0.5, "H's_rate_over_D's": 4.0}, "250 °C": {"prefactor_THz": 670.0, "log10_of_the_rate_per_second": {"r²SCAN": 3.6, "HSE06": 3.5, "DD-PBE0": 3.5, "HISS": 3.2, "HSE06, relaxed": 3.5}, "range_in_decades": 0.4, "H's_rate_over_D's": 2.6}, "400 °C": {"prefactor_THz": 390.0, "log10_of_the_rate_per_second": {"r²SCAN": 5.9, "HSE06": 5.8, "DD-PBE0": 5.8, "HISS": 5.6, "HSE06, relaxed": 5.8}, "range_in_decades": 0.3, "H's_rate_over_D's": 2.1}}}, {"hop": "the proton moves to another O", "saddles_on_the_way": 5, "H_moves_Å": [2.93], "film's_change": {"furthest_move": "O by 0.43 Å", "bonds_made": "1 Sn–O"}, "saddle": {"its_unstable_mode_moves_most": "H", "hydrogen": [{"nearest_O_Å": 1.233, "next_O_Å": 1.3, "between_those_O_Å": 2.5, "nearest_O's_metals": "Sn at 2.02 Å (5 O), Sn at 2.07 Å (5 O)", "Bader_charge_e": 0.63}], "atoms_within_3.5_Å_of_the_moving_H_xyz": "H 0.00 0.00 0.00; O -0.74 -0.98 -0.07; O 0.70 0.99 0.46; O -1.90 1.01 1.17; Sn -1.26 -0.97 1.89; O 0.42 1.54 -2.26; Sn 2.04 1.64 -0.95; Sn -0.50 2.63 1.07; O 1.59 -2.54 -0.06; O 2.60 -0.22 -1.48; Sn -1.24 -2.29 -1.60; O -1.62 -0.61 -2.73; O -0.16 -0.26 3.36; O 2.78 -0.53 1.95; Sn 1.70 0.71 2.97", "imaginary_wavenumber_cm⁻¹": 1256}, "end": {"hydrogen_is": "a hydroxyl", "hydrogen": [{"nearest_O_Å": 0.988, "next_O_Å": 2.02, "between_those_O_Å": 2.95, "nearest_O's_metals": "Sn at 2.08 Å (6 O), Sn at 2.16 Å (6 O)", "Bader_charge_e": 0.63}]}, "end_over_the_start_eV": {"r²SCAN": 0.76, "HSE06": 0.7, "DD-PBE0": 0.7, "HISS": 0.67, "HSE06, relaxed": 0.7}, "barrier_eV": {"r²SCAN": 1.18, "HSE06": 1.19, "DD-PBE0": 1.2, "HISS": 1.29, "HSE06, relaxed": 1.18}, "barrier's_range_across_methods": {"eV": 0.11, "percent_of_their_mean": 9}, "zero-point_change_eV": -0.11, "rates": {"100 °C": {"prefactor_THz": 280.0, "log10_of_the_rate_per_second": {"r²SCAN": -1.5, "HSE06": -1.6, "DD-PBE0": -1.8, "HISS": -3.0, "HSE06, relaxed": -1.5}, "range_in_decades": 1.5, "H's_rate_over_D's": 6.8}, "250 °C": {"prefactor_THz": 59.0, "log10_of_the_rate_per_second": {"r²SCAN": 2.4, "HSE06": 2.3, "DD-PBE0": 2.2, "HISS": 1.3, "HSE06, relaxed": 2.4}, "range_in_decades": 1.0, "H's_rate_over_D's": 3.4}, "400 °C": {"prefactor_THz": 29.0, "log10_of_the_rate_per_second": {"r²SCAN": 4.6, "HSE06": 4.6, "DD-PBE0": 4.5, "HISS": 3.8, "HSE06, relaxed": 4.6}, "range_in_decades": 0.8, "H's_rate_over_D's": 2.5}}}]}, {"charge": "−1", "start": {"hydrogen_is": "H on metal", "hydrogen": [{"nearest_O_Å": 2.319, "its_metals": "Sn at 1.72 Å (5 O)", "Bader_charge_e": -0.32}]}, "search": "22 relaxations at neighbouring places, 9 NEBs and 13 saddles", "ionising": "It can give electrons to the conduction band, as it becomes a hydroxyl. In r²SCAN the lowest such way found has its top 0.27 eV over the start. That is only an upper bound, and has no rate, since the band lies well over its true edge at this k-point.", "hops": [{"hop": "H moves among the metals", "saddles_on_the_way": 1, "H_moves_Å": [2.03], "film's_change": {"furthest_move": "Sn by 0.94 Å", "move_over_0.5_Å": "1 Sn and 4 O", "bonds_broken": "3 Sn–O", "bonds_made": "1 Sn–O"}, "saddle": {"its_unstable_mode_moves_most": "Sn", "hydrogen": [{"nearest_O_Å": 2.36, "its_metals": "Sn at 1.97 Å (5 O), Sn at 2.01 Å (5 O)", "Bader_charge_e": -0.39}], "atoms_within_3.5_Å_of_the_moving_H_xyz": "H 0.00 0.00 0.00; Sn -1.13 -1.17 -1.11; Sn -0.76 0.22 1.84; O -1.94 -1.00 0.89; O 1.87 -1.43 0.20; O -1.43 0.58 -2.24; O -1.49 2.11 1.11; O 1.25 2.41 1.02; O 0.10 -1.79 2.30; O -0.55 -3.00 -0.35; O 2.86 0.95 -1.20; O 0.65 2.68 -1.89; Sn 1.07 -3.05 0.95; O 1.46 0.00 -3.08; O -0.54 -1.86 -2.85", "imaginary_wavenumber_cm⁻¹": 84}, "end": {"hydrogen_is": "H on metal", "hydrogen": [{"nearest_O_Å": 2.203, "its_metals": "Sn at 1.67 Å (4 O)", "Bader_charge_e": -0.23}]}, "end_over_the_start_eV": {"r²SCAN": -0.39, "HSE06": -0.44, "DD-PBE0": -0.45, "HISS": -0.51, "HSE06, relaxed": -0.44}, "barrier_eV": {"r²SCAN": 0.2, "HSE06": 0.25, "DD-PBE0": 0.25, "HISS": 0.31, "HSE06, relaxed": 0.24}, "barrier's_range_across_methods": {"eV": 0.11, "percent_of_their_mean": 44}, "zero-point_change_eV": -0.04, "rates": {"100 °C": {"prefactor_THz": 8.6, "log10_of_the_rate_per_second": {"r²SCAN": 10.2, "HSE06": 9.6, "DD-PBE0": 9.5, "HISS": 8.7, "HSE06, relaxed": 9.7}, "range_in_decades": 1.5, "H's_rate_over_D's": 1.4}, "250 °C": {"prefactor_THz": 6.4, "log10_of_the_rate_per_second": {"r²SCAN": 10.8, "HSE06": 10.4, "DD-PBE0": 10.4, "HISS": 9.8, "HSE06, relaxed": 10.5}, "range_in_decades": 1.1, "H's_rate_over_D's": 1.2}, "400 °C": {"prefactor_THz": 5.5, "log10_of_the_rate_per_second": {"r²SCAN": 11.2, "HSE06": 10.9, "DD-PBE0": 10.9, "HISS": 10.4, "HSE06, relaxed": 10.9}, "range_in_decades": 0.8, "H's_rate_over_D's": 1.2}}}]}], "note_on_the_runs": "A run of rough relaxations has up to four, with the time of all and the steps of the longest.", "run_times": ["rough r²SCAN relaxations of a search, in our DFT code, 15 runs (157 atoms): 221 to 1,127 s each on 4 vCPUs (AMD EPYC, Intel Xeon).", "rough r²SCAN bands, with their saddles and descents, in our DFT code, 50 runs (157 atoms): 203 to 5,676 s each on 4 vCPUs (AMD EPYC, Intel Xeon).", "r²SCAN saddle search and single point, in our DFT code, 6 runs (157 atoms): 172 to 913 s each on 8 vCPUs (AMD EPYC, Intel Xeon).", "a rough r²SCAN saddle and its descents, in our DFT code (157 atoms): 366 s on 4 vCPUs (Intel Xeon).", "single points in HSE06, DD-PBE0, HISS, with the search for lower states, in our DFT code, 10 runs (157 atoms): 35 to 54 s each on one H100.", "HSE06 saddle search and single point, in our DFT code, 5 runs (157 atoms): 26 to 48 s each on one H100.", "r²SCAN relaxation and single point, in our DFT code, 5 runs (157 atoms): 145 to 258 s each on 8 vCPUs (AMD EPYC, Intel Xeon).", "HSE06 relaxation and single point, in our DFT code, 5 runs (157 atoms): 21 to 26 s each on one H100.", "the whole cell's rough r²SCAN force constants, by finite differences, in our DFT code, 7 runs (157 atoms): 144 to 181 s each on one H100."]}